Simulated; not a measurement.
{"material": "amorphous SiO₂/largely crystalline HfO₂ with an oxide layer of 75% Dy and 25% La", "family": "dipole layers between amorphous silica and largely crystalline hafnia", "design": {"dopant": "La", "codopant": "Dy", "share": 75}, "added_cations_1e14_per_cm2": {"Dy": 5.44, "La": 1.81}, "method": "Learned potentials made this structure. NEP89 quenched the two films, and PET-MAD relaxed them, and then, with every mass set to 25 u, melted the middle of the stack at 5000 K, held it at 3200 K for 4.5 ps, cooled it to 1400 K in 9 ps and then to 100 K, and relaxed it. r²SCAN in our DFT code at 500 eV (PAW, Γ point, dipole correction) then relaxed it for up to 12 steps, towards 0.12 eV/Å. Atoms tagged 0 stayed where the potentials put them, and those tagged 2 moved as one body. The undoped stacks' and crystalline oxides' values were calculated beforehand in our DFT code, with the same PAW files. A threshold shift is the vacuum step of a blank, which is the same stack with a layer of HfO₂, less this stack's. The learned potential is poor for open 4f shells, so it melted Y in place of Dy, and only the DFT relaxation tells the two apart. There Dy is trivalent, with its 4f electrons held in the core, so their levels are left out of the gap.", "check_against_measurements": "This method missed its check: for six elements, differences between mean shifts were 0.32 V off, where 0.25 was allowed and predicting no change gives 0.44. That supports a large change's direction, and not its size. The other quantities are unchecked. Measured with Dy alone, in other stacks: about −0.25 V from a 1 nm cap, of which an unknown share reached the interface (Van Elshocht et al., Journal of Vacuum Science and Technology B 27, 209, 2009).", "limits": "There is no silicon channel, gate metal or fixed charge, and the layer was put at the interface by hand. The potentials have no explicit long-range electrostatics. PET-MAD's energies favour large dipoles more than r²SCAN's do, so it probably exaggerates differences between layers. The slab's free faces can set its gap. The melt's height is fixed by an assumed volume for each oxide, which the added thickness mostly repeats.", "note": "This is one small glass. Its step scatters from glass to glass by 0.6 to 1.2 V, depending on the layer, so only the mean of many is a prediction. A state's shares are as our DFT code divides it among the atoms, and another division would give other shares.", "caution": "Some of these results are doubtful; see the notes after them.", "zero_of_the_shifts": "The blank only adds HfO₂ to HfO₂, which should shift nothing, yet its vacuum step lies 0.26 ± 0.05 V from that of the stack with no layer, for an unknown cause. So the zero of these shifts is unsure by about that much, and those from the blank were mostly more negative than the measured ones.", "threshold_shift_of_all_cells_V": {"mean": -0.403, "standard_error": 0.076, "cells": 128, "mean_from_the_stack_with_no_layer": -0.138}, "r2SCAN": {"vacuum_step_hafnia_less_silica_eV": -0.6, "slab_gap_eV": 4.279, "highest_filled_state_shares": {"O": 0.93, "Si": 0.0, "Hf": 0.02, "Dy": 0.01, "La": 0.04}, "lowest_empty_state_shares": {"O": 0.4, "Si": 0.0, "Hf": 0.59, "Dy": 0.0, "La": 0.0}, "threshold_shift_V": -0.503, "largest_force_left_eV_per_angstrom": 0.096, "dopants": {"Dy": {"effective_coordination_number": 5.34, "oxygen_bond_angstrom": 2.252, "share_of_its_oxygens_on_Si": 0.37, "share_of_its_oxygens_on_Hf": 0.7}, "La": {"effective_coordination_number": 4.35, "oxygen_bond_angstrom": 2.355, "share_of_its_oxygens_on_Si": 0.62, "share_of_its_oxygens_on_Hf": 0.38}}, "Si_O_Si_bridges": 42, "oxygens_on_one_Si": 12, "O_O_bonds": 0}, "structure_from_the_learned_potentials": {"cell_angstrom": [10.5, 10.5, 29.0], "elements": "O Si O Si O O Si Si O Si O Si O O O O Si O O O O Si Si O O O Si O O O O O Si O O O O Si O O O O Si O O Si Si Si O O O Si O O Si O O O O O O Si Si O O O O O Si Si Si Si O O O O O Hf O Hf O Hf O O O O Hf O O O Hf O O O Hf Hf O O O O O Hf O O O Hf O O O O O Hf Hf Hf Hf Hf Hf O O Hf O O O O Hf Hf O Hf O O Hf O Hf O O O O Hf Hf Hf O O O O O Dy O La O Dy O O O O O La O O Dy Dy O O Dy Dy", "tags": "11000111100000111010100001100110101010001001010000001100100111111111110012121112111122121221121111122122122212211212212221221212222211112212121111111111111111111111", "positions_angstrom": [[8.309, 9.292, 14.211], [9.591, 1.716, 11.144], [5.775, 4.204, 5.476], [0.482, 7.724, 6.12], [7.397, 4.171, 7.486], [2.724, 3.7, 9.917], [6.785, 1.237, 10.572], [0.318, 9.723, 11.879], [6.978, 6.601, 13.122], [7.151, 4.893, 6.04], [1.87, 5.605, 8.355], [2.647, 4.184, 8.365], [4.549, 8.046, 6.378], [10.038, 4.964, 7.351], [6.906, 2.475, 9.551], [6.873, 5.405, 10.575], [6.249, 6.661, 9.812], [0.224, 9.252, 5.575], [7.51, 7.736, 9.75], [6.677, 8.81, 7.49], [8.047, 1.392, 11.615], [1.114, 0.074, 6.028], [10.056, 5.0, 5.72], [2.691, 8.866, 8.281], [0.391, 0.531, 7.396], [0.966, 9.249, 13.325], [2.615, 4.315, 11.419], [0.072, 7.45, 7.695], [1.223, 1.496, 5.247], [10.083, 5.725, 9.789], [7.71, 1.366, 15.773], [8.544, 4.627, 5.216], [2.638, 9.022, 9.915], [0.797, 4.043, 5.24], [3.19, 0.332, 12.793], [3.434, 2.932, 5.531], [6.936, 10.247, 9.854], [5.918, 7.465, 7.009], [4.088, 4.281, 7.63], [10.306, 6.548, 5.238], [2.76, 7.566, 10.641], [8.363, 1.619, 7.581], [0.286, 5.98, 8.376], [1.199, 5.097, 11.672], [2.669, 10.062, 6.081], [7.377, 5.337, 12.171], [9.507, 0.617, 8.204], [7.537, 9.067, 8.836], [5.611, 6.534, 8.301], [2.092, 7.518, 6.068], [8.942, 9.605, 8.308], [4.738, 3.371, 6.434], [9.951, 3.278, 11.128], [9.822, 1.186, 9.66], [7.131, 2.637, 7.971], [1.788, 3.089, 7.493], [9.017, 5.437, 12.127], [5.706, 2.26, 7.204], [6.842, 6.506, 6.072], [3.698, 7.38, 13.23], [5.385, 1.33, 11.348], [4.417, 1.319, 15.904], [3.878, 7.013, 11.673], [3.835, 5.386, 11.627], [2.821, 3.354, 12.665], [1.259, 9.605, 10.538], [5.29, 7.401, 10.904], [3.884, 9.942, 10.404], [4.45, 0.066, 11.824], [10.177, 4.89, 11.176], [1.808, 2.898, 5.856], [3.081, 8.616, 6.715], [3.37, 7.879, 18.385], [2.092, 8.962, 23.78], [7.671, 2.65, 18.226], [5.592, 8.959, 23.776], [5.548, 0.024, 20.058], [0.222, 6.473, 19.55], [9.126, 5.307, 20.158], [3.843, 2.562, 23.343], [10.332, 1.754, 15.292], [1.94, 4.186, 17.664], [9.576, 6.87, 15.098], [2.077, 5.614, 20.114], [3.845, 4.032, 21.952], [7.345, 4.03, 21.961], [7.345, 6.338, 19.64], [2.101, 6.518, 23.725], [8.484, 4.058, 15.556], [0.342, 4.034, 21.964], [7.342, 2.557, 23.347], [4.729, 2.308, 14.629], [5.291, 10.398, 15.803], [9.092, 6.518, 23.732], [3.84, 1.341, 19.566], [9.38, 9.483, 18.577], [0.172, 3.12, 17.915], [7.379, 10.255, 18.115], [2.16, 0.222, 20.151], [2.096, 3.71, 23.772], [7.346, 1.305, 21.761], [5.762, 3.88, 18.081], [3.851, 6.56, 21.766], [0.335, 1.308, 21.766], [3.668, 10.489, 18.072], [5.595, 5.149, 22.249], [0.34, 9.28, 21.967], [7.345, 6.558, 21.77], [1.629, 8.773, 15.961], [3.841, 9.28, 21.96], [9.09, 3.709, 23.78], [9.195, 2.609, 16.614], [1.998, 9.384, 17.874], [3.844, 7.811, 23.353], [10.232, 8.604, 14.974], [0.342, 7.813, 23.36], [9.092, 5.15, 22.256], [9.248, 9.287, 16.59], [5.594, 1.266, 23.712], [7.343, 7.81, 23.357], [3.841, 1.305, 21.761], [9.056, 0.378, 20.059], [7.345, 9.277, 21.962], [5.594, 6.516, 23.726], [7.37, 9.887, 15.879], [0.341, 2.562, 23.35], [5.72, 7.567, 19.597], [5.594, 10.394, 22.243], [0.345, 6.56, 21.775], [9.09, 8.961, 23.784], [2.091, 10.397, 22.249], [5.59, 3.708, 23.773], [7.152, 1.254, 19.576], [5.829, 4.591, 15.707], [0.779, 5.758, 17.828], [5.631, 5.113, 20.068], [2.091, 1.27, 23.717], [9.091, 10.397, 22.25], [3.956, 6.362, 19.568], [2.096, 5.15, 22.25], [0.659, 8.389, 19.05], [9.089, 1.267, 23.723], [5.536, 2.56, 19.662], [2.494, 2.764, 19.113], [0.429, 0.224, 18.021], [3.258, 9.292, 14.334], [3.947, 4.966, 18.05], [3.987, 4.727, 14.401], [4.755, 2.225, 17.226], [6.843, 2.915, 14.528], [6.554, 8.092, 16.439], [2.914, 0.727, 15.627], [0.116, 0.898, 12.109], [2.322, 3.926, 15.731], [8.774, 7.666, 19.161], [1.607, 1.936, 14.109], [6.753, 3.998, 12.734], [7.129, 5.42, 17.887], [5.365, 9.071, 18.16], [0.582, 1.719, 19.593], [9.4, 9.056, 11.63], [5.434, 9.595, 12.675], [7.393, 8.626, 12.337], [7.593, 6.144, 15.775]]}, "structure_after_r2SCAN": {"cell_angstrom": [10.5, 10.5, 29.0], "elements": "O Si O Si O O Si Si O Si O Si O O O O Si O O O O Si Si O O O Si O O O O O Si O O O O Si O O O O Si O O Si Si Si O O O Si O O Si O O O O O O Si Si O O O O O Si Si Si Si O O O O O Hf O Hf O Hf O O O O Hf O O O Hf O O O Hf Hf O O O O O Hf O O O Hf O O O O O Hf Hf Hf Hf Hf Hf O O Hf O O O O Hf Hf O Hf O O Hf O Hf O O O O Hf Hf Hf O O O O O Dy O La O Dy O O O O O La O O Dy Dy O O Dy Dy", "tags": "11000111100000111010100001100110101010001001010000001100100111111111110012121112111122121221121111122122122212211212212221221212222211112212121111111111111111111111", "positions_angstrom": [[8.446, 9.017, 13.996], [9.653, 1.674, 11.148], [5.775, 4.204, 5.476], [0.482, 7.724, 6.12], [7.397, 4.171, 7.486], [2.679, 3.626, 9.884], [6.828, 1.229, 10.586], [0.336, 9.629, 11.755], [6.995, 6.427, 13.081], [7.151, 4.893, 6.04], [1.87, 5.605, 8.355], [2.647, 4.184, 8.365], [4.549, 8.046, 6.378], [10.038, 4.964, 7.351], [6.915, 2.462, 9.551], [6.944, 5.353, 10.49], [6.294, 6.617, 9.778], [0.224, 9.252, 5.575], [7.539, 7.707, 9.704], [6.677, 8.81, 7.49], [8.098, 1.397, 11.623], [1.114, 0.074, 6.028], [10.056, 5.0, 5.72], [2.691, 8.866, 8.281], [0.391, 0.531, 7.396], [1.005, 9.043, 13.137], [2.655, 4.266, 11.376], [0.072, 7.45, 7.695], [1.223, 1.496, 5.247], [10.109, 5.674, 9.791], [7.778, 1.057, 15.517], [8.544, 4.627, 5.216], [2.714, 9.02, 9.903], [0.797, 4.043, 5.24], [3.26, 0.13, 12.718], [3.434, 2.932, 5.531], [6.957, 10.244, 9.855], [5.918, 7.465, 7.009], [4.088, 4.281, 7.63], [10.306, 6.548, 5.238], [2.836, 7.582, 10.663], [8.363, 1.619, 7.581], [0.286, 5.98, 8.376], [1.264, 5.091, 11.662], [2.669, 10.062, 6.081], [7.397, 5.203, 12.09], [9.507, 0.617, 8.204], [7.537, 9.067, 8.836], [5.611, 6.534, 8.301], [2.092, 7.518, 6.068], [8.942, 9.605, 8.308], [4.738, 3.371, 6.434], [10.074, 3.221, 11.167], [9.829, 1.202, 9.643], [7.131, 2.637, 7.971], [1.788, 3.089, 7.493], [9.034, 5.344, 12.092], [5.706, 2.26, 7.204], [6.842, 6.506, 6.072], [3.792, 7.168, 13.201], [5.443, 1.296, 11.39], [4.494, 1.005, 15.744], [3.949, 6.915, 11.627], [3.903, 5.309, 11.432], [2.9, 3.301, 12.604], [1.325, 9.619, 10.451], [5.369, 7.343, 10.899], [4.002, 9.911, 10.324], [4.554, -0.032, 11.778], [10.242, 4.841, 11.179], [1.808, 2.898, 5.856], [3.081, 8.616, 6.715], [3.482, 7.541, 18.113], [2.221, 8.591, 23.458], [7.775, 2.323, 17.941], [5.721, 8.589, 23.454], [5.678, -0.325, 19.753], [0.314, 6.158, 19.258], [9.245, 4.951, 19.844], [3.972, 2.191, 23.02], [10.421, 1.397, 15.082], [2.015, 3.902, 17.494], [9.714, 6.553, 14.84], [2.191, 5.22, 19.755], [3.974, 3.661, 21.629], [7.473, 3.66, 21.638], [7.483, 5.998, 19.331], [2.23, 6.148, 23.403], [8.583, 3.723, 15.215], [0.471, 3.664, 21.642], [7.47, 2.187, 23.025], [4.788, 2.01, 14.484], [5.352, 10.078, 15.576], [9.22, 6.147, 23.41], [3.987, 1.029, 19.253], [9.5, 9.149, 18.308], [0.267, 2.82, 17.655], [7.493, 9.926, 17.831], [2.285, -0.154, 19.799], [2.225, 3.34, 23.45], [7.475, 0.935, 21.439], [5.911, 3.567, 17.827], [3.979, 6.189, 21.444], [0.463, 0.938, 21.444], [3.825, 10.139, 17.802], [5.724, 4.778, 21.926], [0.469, 8.909, 21.644], [7.474, 6.187, 21.448], [1.733, 8.464, 15.766], [3.97, 8.909, 21.638], [9.219, 3.338, 23.458], [9.274, 2.312, 16.336], [2.124, 9.093, 17.703], [3.972, 7.44, 23.031], [10.355, 8.296, 14.769], [0.471, 7.443, 23.038], [9.221, 4.779, 21.934], [9.333, 8.947, 16.346], [5.722, 0.895, 23.39], [7.471, 7.439, 23.034], [3.97, 0.934, 21.438], [9.178, 0.046, 19.764], [7.473, 8.907, 21.64], [5.722, 6.145, 23.404], [7.47, 9.582, 15.65], [0.47, 2.191, 23.028], [5.84, 7.206, 19.311], [5.722, 10.023, 21.921], [0.473, 6.19, 21.452], [9.219, 8.59, 23.462], [2.22, 10.026, 21.927], [5.718, 3.337, 23.451], [7.268, 0.916, 19.288], [5.97, 4.2, 15.534], [0.848, 5.483, 17.527], [5.767, 4.752, 19.737], [2.219, 0.899, 23.395], [9.219, 10.027, 21.928], [4.082, 6.02, 19.259], [2.224, 4.78, 21.928], [0.761, 8.079, 18.826], [9.217, 0.896, 23.401], [5.678, 2.225, 19.424], [2.6, 2.429, 18.875], [0.52, -0.102, 17.733], [3.325, 9.079, 14.259], [4.076, 4.656, 17.727], [4.092, 4.547, 14.38], [4.836, 1.875, 17.084], [6.896, 2.569, 14.236], [6.654, 7.762, 16.167], [2.968, 0.466, 15.513], [0.155, 0.792, 12.067], [2.4, 3.636, 15.568], [8.898, 7.32, 18.86], [1.738, 1.74, 13.98], [6.744, 3.851, 12.565], [7.3, 5.087, 17.585], [5.488, 8.722, 17.893], [0.693, 1.378, 19.295], [9.419, 9.011, 11.403], [5.578, 9.499, 12.571], [7.458, 8.441, 12.187], [7.726, 5.832, 15.478]]}, "notes_on_the_results": {"known_limit": "Where our DFT code holds a lanthanide's 4f shell in the core, it uses pslibrary's PAW files with an added f projector. That projector was set by agreement with VASP, so a repeat in VASP isn't wholly independent. "}, "run_times": ["melt and quench of 2 cells with the learned potential PET-MAD, 64 runs (164 atoms): 2,496 to 7,906 s each on 4 vCPUs (AMD EPYC, Intel Xeon).", "r²SCAN relaxation in our DFT code, 128 runs (164 atoms): 144 to 1,318 s each on 16 vCPUs (AMD EPYC, Intel Xeon).", "HSE06 single point in our DFT code, 4 runs (164 atoms): 440 to 667 s each on 16 vCPUs (AMD EPYC)."]}